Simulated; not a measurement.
{"material": "P6/mmm CoSn(10-10) on Pnma Ir₂Si(001)", "family": "joints between two conductors", "design": {"substrate": "Ir2Si", "film": "CoSn", "fit": 1}, "method": "One abrupt interface between two stoichiometric slabs in vacuum, at 0 K, with the film strained to the substrate. Each crystal was relaxed beforehand in r²SCAN+rVV10 in VASP. The learned potential PET-MAD ranked its faces and endings, and with D3 chose the arrangement, and but for a ferromagnet set the film's thinning and inner displacements and each slab's far face, which DFT holds as they are. r²SCAN+rVV10 in our DFT code (PAW, 480 eV, dipole correction) relaxed up to 6 Å on each side of the interface, and the same atoms of each slab alone, for up to three pairs of endings. The values are those of the pair with the highest work of separation less what its two cuts cost in the potential.", "check_against_measurements": {"summary": "The works were compared with published values for 30 pairs. The 6 pairs of solid elements, whose values rest on estimated surface energies, were 0.27 J/m² off (root mean square), but the 24 of a metal on a carbide, nitride or boride, mostly measured as liquid drops and then raised by 28% (the median by which the solid metals' calculated surface energies exceed their liquids' measured surface tensions), were 1.3 J/m² too high on average, and their differences hardly beat predicting none (1.15 against 1.26 J/m²). The work functions of 41 faces, nearly all of elements, were 0.31 eV off, and 0.11 eV too low on average. Works between other compounds, and the distance, are unchecked. About a fifth of the library was added after this comparison: most of its magnets, ordered alloys and semimetals, every crystal of over 24 atoms, and those with Pr, Nd or a noble gas.", "properties": {"work of separation": {"bar": "missed, with an error in a change of 1.18 J/m², against a bar of 0.45 and 1.44 for predicting no change", "least_change_taken_as_resolved": "1.45 J/m²"}, "contact potential": {"bar": "missed, with an error in a change of 0.41 eV, against a bar of 0.30 and 0.82 for predicting no change", "least_change_taken_as_resolved": "0.45 eV"}}}, "known_limit": "Where a line on other endings gives only their values, their warnings weren't printed. Such an ending may have a field, charge in its bands, next to no gap or rearranged atoms, as about half of those in a test of junctions did.", "warnings": ["Nothing tests whether the two crystals would react, or whether this interface could be grown. Other faces, endings or oxygen contents can give very different values."], "substrate": {"formula": "Ir2Si", "space_group": "Pnma", "lattice_lengths_A": [5.265, 3.976, 7.646], "face": "(001)", "cells_in_the_ending": 1, "outer_planes_before_relaxing": "IrSi, Ir at 1.0 Å, Ir at 1.7 Å, IrSi at 2.6 Å", "bare_work_function_eV": 5.11}, "film": {"formula": "CoSn", "space_group": "P6/mmm", "lattice_lengths_A": [5.231, 5.231, 4.174], "face": "(10-10)", "cells_in_the_ending": 1, "outer_planes_before_relaxing": "CoSn, Sn at 1.5 Å, Co₂ at 2.3 Å", "bare_work_function_eV": 4.37}, "fit": "1 cell of CoSn(10-10) on 1 of Ir₂Si(001), with [0001] along [010], in 20.9 Å² and 42 atoms; the film is strained by +0.6% and −4.7% in the plane and +1.7% along its normal", "values": {"work_of_separation_J_per_m2": 4.42, "shortest_distance_across_A": 2.47, "contact_potential_eV": -0.73}, "standard_errors": {}, "definitions": {"work_of_separation_J_per_m2": "The energy to part the interface into two relaxed slabs, with the film still strained.", "shortest_distance_across_A": "The shortest distance between an atom of the substrate and one of the film.", "contact_potential_eV": "The film's work function less the substrate's, on the bare faces that join."}, "search": ["the learned potential PET-MAD, with D3's dispersion, relaxed 32 placings of 2 pairs of endings, and has a work of separation of 4.54 J/m² for this one", "Ir₂Si ends, before relaxing and in one cell of its face, in IrSi, Ir at 1.0 Å, Ir at 1.7 Å, IrSi at 2.6 Å", "CoSn ends, before relaxing and in one cell of its face, in CoSn, Sn at 1.5 Å, Co₂ at 2.3 Å"], "other_endings": ["in the same DFT with CoSn ending in Sn, Co₂ at 0.8 Å, Sn at 1.5 Å, which ranks 1.02 J/m² behind: contact potential −0.95 eV and work of separation 3.40 J/m²"], "bonding": "shortest distance across 2.47 Å (Co–Si, the film's atom first); contacts within 1.17 times their covalent radii and 0.7 Å of both atoms' shortest: Co–Si 9.6 per nm² at 2.47 Å, Sn–Ir 19.1 per nm² at 2.64–3.21 Å, Co–Ir 19.1 per nm² at 2.74–2.84 Å", "structure": {"cell_A": [[3.976, 0.0, 0.0], [0.0, 5.265, 0.0], [0.0, 0.0, 40.96]], "symbols": "Ir Si Ir Ir Si Ir Ir Si Ir Ir Si Ir Ir Si Ir Ir Si Ir Ir Si Ir Ir Si Ir Sn Co Co Sn Co Sn Sn Co Co Sn Co Sn Sn Co Co Sn Co Sn", "substrate_atoms": 24, "positions_from_the_learned_potential_A": [[1.0, 1.65, 6.7], [1.0, 4.06, 6.85], [2.99, 0.07, 7.46], [2.98, 2.78, 8.19], [0.99, 1.56, 9.04], [1.0, 4.4, 9.27], [2.98, 0.85, 10.31], [2.98, 3.7, 10.54], [1.0, 2.5, 11.33], [0.99, 5.14, 12.05], [2.98, 1.08, 12.81], [2.98, 3.48, 13.02], [0.99, 1.79, 14.15], [0.99, 4.18, 14.35], [2.98, 0.12, 15.12], [2.98, 2.77, 15.84], [0.99, 1.57, 16.63], [0.99, 4.42, 16.85], [2.98, 0.87, 17.92], [2.98, 3.71, 18.15], [0.99, 2.53, 18.97], [0.99, 5.21, 19.66], [2.98, 1.12, 20.36], [2.98, 3.48, 20.59], [2.98, 4.42, 34.26], [0.99, 3.21, 33.23], [0.99, 0.37, 33.23], [2.98, 1.79, 32.77], [0.99, 1.79, 31.12], [1.0, 4.42, 31.03], [2.98, 1.79, 29.61], [0.99, 0.47, 28.8], [1.0, 3.1, 28.8], [2.98, 4.42, 28.03], [0.99, 4.43, 26.5], [1.0, 1.78, 26.53], [2.98, 4.42, 24.96], [1.0, 3.03, 24.28], [0.99, 0.5, 24.21], [2.98, 1.79, 23.27], [0.99, 1.8, 21.64], [0.99, 4.38, 22.16]], "relaxed_positions_A": [[1.0, 1.65, 6.7], [1.0, 4.06, 6.85], [2.99, 0.07, 7.46], [2.98, 2.78, 8.19], [0.99, 1.56, 9.04], [1.0, 4.4, 9.27], [2.98, 0.85, 10.31], [2.98, 3.7, 10.54], [1.0, 2.5, 11.33], [0.99, 5.14, 12.05], [2.98, 1.08, 12.81], [2.98, 3.48, 13.02], [0.99, 1.79, 14.15], [0.99, 4.18, 14.35], [2.98, 0.12, 15.12], [2.98, 2.77, 15.86], [0.99, 1.56, 16.64], [0.99, 4.41, 16.84], [2.98, 0.86, 17.94], [2.98, 3.74, 18.18], [0.99, 2.54, 18.96], [0.99, 5.19, 19.7], [2.98, 1.12, 20.39], [2.98, 3.45, 20.61], [2.98, 4.38, 34.3], [0.99, 3.17, 33.27], [0.99, 0.33, 33.27], [2.98, 1.75, 32.81], [0.99, 1.75, 31.16], [1.0, 4.38, 31.07], [2.98, 1.75, 29.65], [0.99, 0.43, 28.84], [1.0, 3.06, 28.84], [2.98, 4.38, 28.07], [0.99, 4.39, 26.54], [0.99, 1.74, 26.59], [2.98, 4.37, 25.0], [0.99, 2.97, 24.34], [0.99, 0.47, 24.28], [2.98, 1.74, 23.33], [0.99, 1.78, 21.71], [0.99, 4.36, 22.19]], "largest_force_eV_per_A": 0.022}, "run_times": ["structure search with the learned potential PET-MAD and D3 (42 atoms): 104 s on 16 vCPUs (AMD EPYC).", "r²SCAN+rVV10 relaxation of a slab in our DFT code, 5 runs (18 to 42 atoms): 32 to 134 s each on 16 vCPUs (AMD EPYC, Intel Xeon).", "r²SCAN+rVV10 single point of a slab in our DFT code, 5 runs (18 to 42 atoms): 18 to 139 s each on 16 vCPUs (AMD EPYC, Intel Xeon)."]}